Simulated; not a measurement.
{"property": "how strain changes a hop's barrier", "host": "wurtzite BeO", "formula": "BeO", "defect": "Sc on a site of Be paired with a vacancy of Be", "symbol": "Sc_Be–v_Be", "method": "Plane-wave PAW DFT in our DFT code, in a supercell of 224 sites with one k-point away from Γ, Gaussian smearing of 0.01 eV and no symmetry, at 0 K and without vibrations, dispersion or spin–orbit coupling. The starts are the lowest form and the highest saddle of the lowest path for long-range travel that a search with elastic bands had found in r²SCAN, without strain and with an older build. That path keeps the vacancy within 3.8 Å of the guest. r²SCAN relaxed the atoms to 0.005 eV/Å without strain, and to 0.01 at each strain of the series. The saddle, to twice those forces, came from a minimum-mode search that tested its curvature and order once but not its ends, and was mostly followed by relaxations across that mode and our own Newton steps along it. HSE06 and PBEsol each moved the atoms again, without strain. Each method has its own lattice and elastic constants, and its cutoff's middle is 570 eV in r²SCAN, 510 eV in HSE06 and 510 eV in PBEsol. Each relaxed cell was searched for lower electronic states. A strained one starts from the unstrained structure and magnetic order, so another form may come lower under strain. Dipoles come from the stress less the perfect supercell's, averaged over the defect's own symmetry. Charged formation energies have Kumagai and Oba's correction, with r²SCAN's static permittivity and its slope in the strain. Their dipoles take the band edge's own slope, in place of the program's estimated offset. A barrier is a plain difference of energies.", "known_error": "This kind missed its check against measurements. The main methods missed five measured migration volumes, all small, by 93% of their mean size on average. Only one was in a host with a gap, germanium, where r²SCAN has the right sign but over twice the size. No saddle's anisotropy was checked. A migration volume can depend on the supercell's size, mostly in oxides and Ge. In r²SCAN a larger supercell changed 13 of 77 migration volumes by over 10% and 0.5 Å³, with a median of 19% among those. Ten of them were among the 32 in oxides, and two among the five in Ge.", "definitions": "Strain and stress are positive in tension. The conventional cell's a lies along x and its b in the plane of x and y, and tensors are listed as xx, yy, zz, yz, xz and xy. The elastic dipole is minus the formation energy's slope in the strain, with the atoms' chemical potentials fixed. The relaxation volume is that energy's slope in the pressure, where 1 Å³ is 6.24 meV/GPa. It's the crystal's change of volume at a fixed number of sites. An atom's listed neighbours are only its nearest, and may leave out bonds that are over about a tenth longer. So these volumes and the series leave out the new site that a vacancy's atom may take elsewhere, which its formation volume and enthalpy would include. A charged defect's values depend on where its electrons go, and have the Fermi level tied to the valence band's top unless they name the conduction band. Where a strain splits either edge, dipoles and slopes take its mean. The barrier is the saddle's energy over the lowest form's, which needn't lie beside it, and leaves out the defect's formation. The migration dipole is the saddle's less the mean over the lowest form's orientations, and a positive migration volume means that pressure raises the barrier. Under biaxial strain the crystal is a film on the named plane with a free face, and under uniaxial stress a bar along the named direction with free sides, both by linear elasticity. Slopes are for the printed orientation under each equivalent plane or direction. The series takes at each sign the one that lowers the energy most, as if the defect could turn, and does so for the form and the saddle separately, so it gives the easiest copy of this hop, which needn't be enough for long-range travel. The barrier's slopes hold only while a strain splits the lowest form's orientations by less than kT.", "notes": ["Another saddle on the path lay within 0.15 eV of this one, and could become the highest under strain.", "This charge needn't be the stable one at a given Fermi level.", "Without strain, one such path runs only within one plane, or any equivalent one, and the search found none as low that spreads further."], "host_crystal": {"space_group": "P6_3mc", "a_b_c_Å": {"r²SCAN": [2.691, 2.691, 4.371], "HSE06": [2.684, 2.684, 4.357], "PBEsol": [2.692, 2.692, 4.371]}, "volume_per_atom_Å3": {"r²SCAN": 6.85, "HSE06": 6.8, "PBEsol": 6.86}, "bulk_modulus_GPa": {"r²SCAN": 225, "HSE06": 228, "PBEsol": 217}, "elastic_constants_in_r²SCAN_GPa": {"C11": 462, "C12": 125, "C13": 87, "C33": 501, "C44": 149, "C66": 168}, "band_gap_eV": {"r²SCAN": 8.56, "HSE06": 9.65, "PBEsol": 7.52}, "gap_under_pressure_meV_per_GPa": {"r²SCAN": 49.3, "HSE06": 50.0, "PBEsol": 48.1}}, "lowest_form": {"charge": -1, "net_spin_μB": 0, "structure_in_r²SCAN": {"point_group_within_0.1_Å": "m", "in_words": "One Sc lies between the sites, with 1 O at 1.81 Å, 4 O at 2.07 to 2.08 Å, 2 Be at 2.30 to 2.44 Å and 1 O at 2.44 Å. One O has 2 Be at 1.53 to 1.54 Å and 1 Sc at 1.81 Å, and lies 0.45 Å from a site of O, which in the perfect crystal has 4 neighbours at a mean 1.65 Å. A site of Be, which in the perfect crystal has 4 neighbours at a mean 1.65 Å, is empty, with 4 O at 1.76 to 1.94 Å from its middle. A second has the same distances.", "nearest_atoms_Å": ["O 0.00 -0.94 -0.66", "Sc 0.00 0.54 0.39", "Be 0.00 -2.27 0.10", "Be 0.00 -0.66 -2.17", "O -2.78 -0.64 -0.43", "O 2.78 -0.64 -0.43", "O 1.29 0.21 1.97", "O -1.29 0.20 1.97", "O -1.28 1.95 -0.44", "O 1.28 1.95 -0.44", "Be 0.00 2.81 0.07", "O 0.00 2.54 1.77", "Be 0.00 -0.64 2.52"]}, "Bader_charges_and_volumes_in_r²SCAN": "Sc +2.03 e and 8.0 Å³; O -1.51 e and 11.7 Å³; the perfect host's Be +1.76 e and 1.4 Å³; the perfect host's O -1.76 e and 12.3 Å³", "elastic_dipole_eV": {"r²SCAN": [9.6, 27.4, 17.8, 0.5, 0.0, 0.0], "HSE06": [10.1, 27.8, 18.6, 0.5, 0.0, 0.0], "PBEsol": [9.1, 25.8, 16.1, 0.5, 0.0, 0.0]}, "relaxation_volume_Å3": {"r²SCAN": 13.0, "HSE06": 13.3, "PBEsol": 12.5}, "relaxation_volume_with_the_Fermi_level_at_the_conduction_band_Å3": {"r²SCAN": 5.1, "HSE06": 5.3, "PBEsol": 4.8}}, "saddle": {"charge": -1, "net_spin_μB": 0, "structure_in_r²SCAN": {"point_group_within_0.1_Å": "1", "in_words": "One Sc lies between the sites, with 3 O at 1.82 to 1.98 Å, 2 O at 2.22 Å, 2 Be at 2.34 to 2.44 Å, 1 O at 2.47 Å and 1 Be at 2.62 Å. One Be lies between the sites, with 2 O at 1.51 to 1.55 Å and 1 Be at 2.06 Å. A site of Be, which in the perfect crystal has 4 neighbours at a mean 1.65 Å, is empty, with 1 O at 1.65 Å and 3 O at 1.89 to 2.00 Å from its middle. A site of Be, which in the perfect crystal has 4 neighbours at a mean 1.65 Å, is empty, with 4 O at 1.71 to 1.81 Å from its middle. A site of Be, which in the perfect crystal has 4 neighbours at a mean 1.65 Å, is empty, with 4 O at 1.68 to 1.83 Å from its middle. The host's other largest moves are O by 0.43 Å.", "nearest_atoms_Å": ["Sc -0.64 -0.70 0.95", "Be 0.74 0.98 -0.79", "O 1.33 0.06 0.24", "O -0.12 1.06 -2.08", "O -2.74 -2.16 0.15", "O 2.69 1.03 -2.03", "O 0.06 2.52 -0.04", "O -0.10 0.84 2.46", "O 1.34 -1.54 -2.11", "O -1.59 0.42 -0.12", "O 0.19 -2.27 0.07", "O -1.39 -1.40 2.62", "Be -0.10 2.66 -1.63", "Be 1.53 -1.50 0.57", "Be -1.43 0.20 3.08", "O 1.28 -1.43 2.32", "Be -0.02 -2.23 2.99"]}, "Bader_charges_and_volumes_in_r²SCAN": "Sc +2.02 e and 7.9 Å³; Be +1.77 e and 1.5 Å³", "elastic_dipole_eV": {"r²SCAN": [20.1, 19.7, 21.0, -8.0, 0.0, -6.1], "HSE06": [20.9, 20.2, 21.9, -7.8, 0.1, -5.9], "PBEsol": [18.6, 18.5, 19.0, -7.7, 0.1, -5.9]}, "relaxation_volume_Å3": {"r²SCAN": 14.4, "HSE06": 14.8, "PBEsol": 13.8}, "relaxation_volume_with_the_Fermi_level_at_the_conduction_band_Å3": {"r²SCAN": 6.5, "HSE06": 6.8, "PBEsol": 6.1}}, "hop": {"largest_moves_between_its_ends": "Be by (1.3, -0.9, -2.2) Å and Sc by (0.9, 1.0, 0.4) Å", "barrier_eV": {"r²SCAN": 2.41, "HSE06": 2.42, "PBEsol": 2.28}, "migration_dipole_eV": {"r²SCAN": [1.6, 1.2, 3.1, -8.0, 0.0, -6.1], "HSE06": [1.9, 1.2, 3.3, -7.8, 0.1, -5.9], "PBEsol": [1.2, 1.1, 3.0, -7.7, 0.1, -5.9]}, "migration_volume_Å3": {"r²SCAN": 1.4, "HSE06": 1.5, "PBEsol": 1.3}, "slopes_of_the_barrier": {"meV_per_%_of_biaxial_strain": {"(0 0 1)": {"r²SCAN": -18, "HSE06": -20, "PBEsol": -12}}, "meV_per_%_of_strain_under_uniaxial_stress": {"[1 0 0]": {"r²SCAN": -9, "HSE06": -12, "PBEsol": -5}, "[1 1 0]": {"r²SCAN": 61, "HSE06": 59, "PBEsol": 60}, "[0 1 0]": {"r²SCAN": -72, "HSE06": -69, "PBEsol": -68}}}, "classical_rates_with_an_assumed_prefactor_of_1e13_per_s": {"at_400_°C": {"log10_of_hops_per_s": {"r²SCAN": -5.0, "HSE06": -5.1, "PBEsol": -4.1}, "factor_at_1_GPa_of_pressure": {"r²SCAN": 0.86, "HSE06": 0.85, "PBEsol": 0.87}, "range_of_the_methods_in_decades": 1.0}}}, "agreement_of_the_methods": "Each of the defect's volumes and slopes has 3 methods. Of the 9 that aren't close to zero, they agree on every sign, and their range is a median 8% of the largest size. A repeat with r²SCAN in VASP gave no value of the migration volume. Its relaxation didn't finish.", "series_in_r²SCAN": {"hydrostatic_pressure": {"volume_change_%": [-1.5, 0.0, 1.5], "pressure_GPa": [3.47, 0.0, -3.27], "lowest_form": {"mean_distance_from_Sc_to_its_1_nearest_O_Å": [1.801, 1.808, 1.814], "mean_distance_from_an_empty_site_of_Be_to_its_neighbours_less_any_that_has_left_its_site_Å": [1.832, 1.844, 1.855]}, "saddle": {"mean_distance_from_Sc_to_its_3_nearest_O_Å": [1.914, 1.922, 1.931], "mean_distance_from_an_empty_site_of_Be_to_its_neighbours_less_any_that_has_left_its_site_Å": [1.785, 1.797, 1.809]}, "barrier_eV": [2.433, 2.405, 2.373]}, "biaxial_strain_on_(0 0 1)": {"strain_%": [-2.0, -1.0, 0.0, 1.0, 2.0], "stress_GPa": [-12.19, -5.82, 0.0, 5.32, 10.16], "volume_change_per_unit_strain": 1.65, "lowest_form": {"mean_distance_from_Sc_to_its_1_nearest_O_Å": [1.795, 1.801, 1.808, 1.814, 1.822], "mean_distance_from_an_empty_site_of_Be_to_its_neighbours_less_any_that_has_left_its_site_Å": [1.817, 1.829, 1.844, 1.857, 1.871]}, "saddle": {"mean_distance_from_Sc_to_its_3_nearest_O_Å": [1.91, 1.915, 1.922, 1.93, 1.938], "mean_distance_from_an_empty_site_of_Be_to_its_neighbours_less_any_that_has_left_its_site_Å": [1.771, 1.784, 1.797, 1.811, 1.826]}, "barrier_eV": [2.418, 2.417, 2.405, 2.381, 2.344]}, "uniaxial_stress_along_[1 0 0]_unless_another_is_named": {"strain_%": [-1.0, 0.0, 1.0], "stress_GPa": [-4.33, 0.0, 4.08], "volume_change_per_unit_strain": 0.62, "lowest_form": {"direction": ["[1 0 0]", null, "[1 1 0]"], "mean_distance_from_Sc_to_its_1_nearest_O_Å": [1.807, 1.808, 1.811], "mean_distance_from_an_empty_site_of_Be_to_its_neighbours_less_any_that_has_left_its_site_Å": [1.839, 1.844, 1.849]}, "saddle": {"direction": ["[1 1 0]", null, "[0 1 0]"], "mean_distance_from_Sc_to_its_3_nearest_O_Å": [1.92, 1.922, 1.923], "mean_distance_from_an_empty_site_of_Be_to_its_neighbours_less_any_that_has_left_its_site_Å": [1.792, 1.797, 1.802]}, "barrier_eV": [2.453, 2.405, 2.389]}}, "run_times": ["r²SCAN relaxation and search for lower states of the perfect supercell, in our DFT code (224 atoms): 176 s on 8 vCPUs (AMD EPYC).", "r²SCAN relaxation and search for lower states, in our DFT code (223 atoms): 170 s on 8 vCPUs (AMD EPYC 9755).", "r²SCAN relaxations and searches for lower states under strain of the perfect supercell, in our DFT code, 5 runs (224 atoms): 192 to 613 s each on 8 vCPUs (AMD EPYC).", "r²SCAN relaxations and searches for lower states under strain, in our DFT code (223 atoms): 1,274 s on 8 vCPUs (AMD EPYC 9755).", "r²SCAN saddle search and search for lower states, in our DFT code (223 atoms): 709 s on 8 vCPUs (AMD EPYC 9755).", "r²SCAN saddle searches and searches for lower states under strain, in our DFT code (223 atoms): 1,519 s on 8 vCPUs (AMD EPYC 9755).", "HSE06 relaxation and search for lower states of the perfect supercell, in our DFT code (224 atoms): 24 s on one H200.", "HSE06 relaxation and search for lower states, in our DFT code (223 atoms): 35 s on one H100.", "HSE06 saddle search and search for lower states, in our DFT code (223 atoms): 30 s on one H100.", "PBEsol relaxation and search for lower states of the perfect supercell, in our DFT code (224 atoms): 72 s on 8 vCPUs (AMD EPYC).", "PBEsol relaxation and search for lower states, in our DFT code (223 atoms): 120 s on 8 vCPUs (AMD EPYC 9755).", "PBEsol saddle search and search for lower states, in our DFT code (223 atoms): 120 s on 8 vCPUs (AMD EPYC 9755)."]}